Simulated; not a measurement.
{"formula": "K5AuP2", "space_group": "P6_3/mmc", "property": "infrared spectrum", "method": {"name": "r²SCAN+rVV10, from the harmonic vibrations at Γ and the Born charges, with the response to a field in r²SCAN", "program": "dft", "known_error": "In our tests of r²SCAN on 200 measured infrared and Raman lines of 41 crystals, half of the frequencies were within 1.6% and nine in ten within 7%, soft ones worst, but no intensity was compared with a measurement."}, "notes": ["By symmetry, the optical modes are 3A1g + 3E1g + 5E2g, seen in Raman spectra alone; 4A2u + 4E1u, seen in infrared spectra alone; and 5B1g + 3B2u + 3E2u, seen in neither.", "Only a few kinds of bond are examined in naming a mode's motion, so it may also stretch others.", "The lines are at their harmonic, transverse frequencies, and a negative one is imaginary. Stability away from Γ wasn't calculated. Intensities are areas, averaged over directions and for a mole of the formula as it's written. A relative one has the largest as 100, and is null where symmetry forbids the line. Brackets give the direction of the field that is absorbed. Only the main shares of the kinetic energy are given.", "The values leave out spin–orbit coupling."], "caution": "Some of these results are doubtful; see the notes after them.", "values": {"infrared_active_lines": 8, "strongest_line_cm-1": 287, "its_intensity_km_per_mol": 751, "total_intensity_km_per_mol": 1541, "highest_polar_longitudinal_frequency_cm-1": 324, "lines": [{"frequency_cm-1": -8, "symmetry": "E2u", "relative_intensity": null, "raman_active": false, "kinetic_energy": "K 69%, P 31%"}, {"frequency_cm-1": 24, "symmetry": "E2g", "relative_intensity": null, "raman_active": true, "kinetic_energy": "Au 65%, K 26%", "motion": "shifts AuP₂ groups"}, {"frequency_cm-1": 42, "symmetry": "B1g", "relative_intensity": null, "raman_active": false, "kinetic_energy": "Au 50%, K 41%", "motion": "shifts AuP₂ groups"}, {"frequency_cm-1": 44, "symmetry": "A2u (∥ c)", "relative_intensity": 12, "raman_active": false, "kinetic_energy": "K 67%, Au 28%"}, {"frequency_cm-1": 46, "symmetry": "E1g", "relative_intensity": null, "raman_active": true, "kinetic_energy": "K 60%, P 40%"}, {"frequency_cm-1": 56, "symmetry": "E1u (⊥ c)", "relative_intensity": 2, "raman_active": false, "kinetic_energy": "K 53%, Au 40%"}, {"frequency_cm-1": 58, "symmetry": "B1g", "relative_intensity": null, "raman_active": false, "kinetic_energy": "K 94%"}, {"frequency_cm-1": 70, "symmetry": "A2u (∥ c)", "relative_intensity": 2, "raman_active": false, "kinetic_energy": "K 97%"}, {"frequency_cm-1": 74, "symmetry": "E2g", "relative_intensity": null, "raman_active": true, "kinetic_energy": "K 60%, Au 21%, P 20%"}, {"frequency_cm-1": 82, "symmetry": "B1g", "relative_intensity": null, "raman_active": false, "kinetic_energy": "K 65%, Au 31%"}, {"frequency_cm-1": 94, "symmetry": "B2u", "relative_intensity": null, "raman_active": false, "kinetic_energy": "K 100%"}, {"frequency_cm-1": 95, "symmetry": "A1g", "relative_intensity": null, "raman_active": true, "kinetic_energy": "K 100%"}, {"frequency_cm-1": 103, "symmetry": "E2u", "relative_intensity": null, "raman_active": false, "kinetic_energy": "K 85%, P 15%"}, {"frequency_cm-1": 105, "symmetry": "E1u (⊥ c)", "relative_intensity": 0, "raman_active": false, "kinetic_energy": "K 81%"}, {"frequency_cm-1": 113, "symmetry": "E2g", "relative_intensity": null, "raman_active": true, "kinetic_energy": "K 91%"}, {"frequency_cm-1": 113, "symmetry": "E1g", "relative_intensity": null, "raman_active": true, "kinetic_energy": "K 94%"}, {"frequency_cm-1": 125, "symmetry": "B2u", "relative_intensity": null, "raman_active": false, "kinetic_energy": "K 97%"}, {"frequency_cm-1": 126, "symmetry": "A1g", "relative_intensity": null, "raman_active": true, "kinetic_energy": "K 100%"}, {"frequency_cm-1": 128, "symmetry": "E1u (⊥ c)", "relative_intensity": 29, "raman_active": false, "kinetic_energy": "K 83%"}, {"frequency_cm-1": 128, "symmetry": "E2g", "relative_intensity": null, "raman_active": true, "kinetic_energy": "K 84%"}, {"frequency_cm-1": 131, "symmetry": "B1g", "relative_intensity": null, "raman_active": false, "kinetic_energy": "K 99%"}, {"frequency_cm-1": 135, "symmetry": "A2u (∥ c)", "relative_intensity": 7, "raman_active": false, "kinetic_energy": "K 91%"}, {"frequency_cm-1": 169, "symmetry": "E2u", "relative_intensity": null, "raman_active": false, "kinetic_energy": "P 54%, K 46%"}, {"frequency_cm-1": 170, "symmetry": "E1g", "relative_intensity": null, "raman_active": true, "kinetic_energy": "P 54%, K 46%"}, {"frequency_cm-1": 183, "symmetry": "E1u (⊥ c)", "relative_intensity": 51, "raman_active": false, "kinetic_energy": "P 59%, K 40%"}, {"frequency_cm-1": 183, "symmetry": "E2g", "relative_intensity": null, "raman_active": true, "kinetic_energy": "P 60%, K 39%"}, {"frequency_cm-1": 287, "symmetry": "A2u (∥ c)", "relative_intensity": 100, "raman_active": false, "kinetic_energy": "P 81%, Au 18%", "motion": "stretches Au–P antisymmetrically"}, {"frequency_cm-1": 319, "symmetry": "B1g", "relative_intensity": null, "raman_active": false, "kinetic_energy": "P 85%", "motion": "stretches Au–P antisymmetrically"}, {"frequency_cm-1": 321, "symmetry": "A1g", "relative_intensity": null, "raman_active": true, "kinetic_energy": "P 100%", "motion": "stretches Au–P symmetrically"}, {"frequency_cm-1": 326, "symmetry": "B2u", "relative_intensity": null, "raman_active": false, "kinetic_energy": "P 97%", "motion": "stretches Au–P symmetrically"}]}, "structure": {"cell": {"a": 5.597, "c": 18.645}, "sites": [["K", "2c", "1/3", "2/3", 0.25], ["K", "4e", 0, 0, 0.1466], ["K", "4f", "1/3", "2/3", 0.049], ["Au", "2d", "1/3", "2/3", 0.75], ["P", "4f", "1/3", "2/3", 0.6221]], "relaxed_in": "r²SCAN+rVV10", "starting_structure": "a measured one from the Crystallography Open Database"}, "ground_state": {"method": "r²SCAN+rVV10", "program": "dft", "energy_above_hull_meV_per_atom": 0, "magnetic_order": "none"}, "notes_on_the_results": {"notes": ["The Born charges, as means over directions and each element's atoms, are 0.98 for K, −0.30 for Au and −2.30 for P. A line's dipole needn't follow from the mean Born charges, since their principal values run from 0.54 to 1.42 for K, from −1.34 to 1.79 for Au and from −3.46 to −1.73 for P.", "The lowest vibration at Γ, at 8i cm⁻¹, is too near zero to tell whether the crystal would distort.", "The remaining notes are on the crystal's structure and ground state.", "At its size, the gap in r²SCAN+rVV10 is typically 20 to 40% too narrow, by our tests, and can be under half the real one."]}, "run_times": {"this_property": ["r²SCAN+rVV10 finite-difference Γ-point phonons with their ground state, 2 runs (16 atoms): 76 s (72 k-points) and 5.8 min (243 k-points) on 16 vCPUs (Intel Xeon).", "r²SCAN DFPT permittivity and Born charges with their ground state (16 atoms, 72 k-points, further k-points of its own for the field's response): 51 s on 16 vCPUs (AMD EPYC).", "Together these used 2.1 vCPU-hours."]}}